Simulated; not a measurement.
{"formula": "NH4InI4", "space_group": "I4_1/a", "property": "relaxed structure and formation energy", "method": {"name": "r²SCAN+rVV10", "program": "dft", "known_error": "On molecular and organic crystals with hydrogen in our tests, none with a Hubbard U, it put 14 formation energies 0.1 eV per atom below their measured enthalpies, and made volumes 5% too small, on average. Its competing phases and elements may have used any of our builds. Put on one zero, their energies agreed within 0.13 meV per atom in nine of ten, but about one magnetic run in fifty ended in another state."}, "notes": ["A learned potential took the relaxation's first steps, and DFT finished it. No distortion of lower symmetry was looked for, except any that an order of spins or orbitals brings, so the crystal may be unstable against one.", "The values with spin–orbit coupling rest on a further run, with no atom moved. All the others leave it out.", "The hull is built from a list of measured and predicted phases of these elements, in the same method. Most of those were relaxed by a learned potential and then loosely by DFT, which in a few left the potential's cell as it was.", "The formation energy leaves out zero-point energy, which matters with so much hydrogen, and in our tests those of compounds rich in N–H bonds lay 0.06 to 0.19 eV per atom below their measured enthalpies.", "The cohesive energy is relative to free atoms, and not to free molecules.", "Our list of phases has no other structure of this formula, so none was compared.", "In a crystal of molecules, the gap in r²SCAN+rVV10 was typically 35 to 45% narrower than by G₀W₀ in our tests.", "With spin–orbit coupling a gap in r²SCAN+rVV10 is usually too narrow, so it needn't be nearer the real one than the gap without."], "values": {"formation_energy_eV_per_atom": -0.544, "energy_above_hull_meV_per_atom": 1, "cohesive_energy_eV_per_atom": 2.8, "band_gap_eV": 2.43, "gap_is_direct": true, "least_direct_gap_eV": 2.43, "density_g_per_cm3": 4.02, "volume_Å3_per_atom": 26.46, "magnetic_order": "none", "formation_energy_with_spin_orbit_eV_per_atom": -0.538, "band_gap_with_spin_orbit_eV": 2.22, "least_direct_gap_with_spin_orbit_eV": 2.22, "dimensions_of_bonding": 0, "is_polar": false, "nearest_neighbours_Å": {"N–H": 1.03, "In–I": 2.74}, "neighbours": {"N": "4 H at 1.03 Å", "H": "1 N at 1.03 Å, facing 1 I at 2.75 Å (N–H···I 155°)", "In": "4 I at 2.74 Å [InI₄ tetrahedron, angles 107 to 115°]", "I": "1 In at 2.74 Å"}, "lowest_mixture_of_other_formulas": [{"formula": "NH4I", "space_group": "P4/nmm", "share_of_atoms": 0.6, "formation_energy_eV_per_atom": -0.499, "structure_is_from": "the Materials Project"}, {"formula": "InI3", "space_group": "C2/m", "share_of_atoms": 0.4, "formation_energy_eV_per_atom": -0.614, "structure_is_by_analogy": true}], "energy_above_that_mixture_meV_per_atom": 1}, "structure": {"origin_choice": 2, "cell": {"a": 7.798, "c": 17.405}, "sites": [["N", "4a", 0, 0.25, 0.125], ["H", "16f", 0.0373, 0.1493, 0.1592], ["In", "4b", 0, 0.25, 0.625], ["I", "16f", 0.1631, 0.4989, 0.7092]], "relaxed_in": "r²SCAN+rVV10", "before_relaxation": {"source": "a calculated one, made by putting other elements into a structure from the Materials Project or the Crystallography Open Database and relaxing it with the learned potential PET-OMat", "space_group": "I4_1/a", "origin_choice": 2, "cell": {"a": 8.151, "c": 17.754}, "sites": [["N", "4a", 0, 0.25, 0.125], ["H", "16f", 0.0317, 0.1516, 0.159], ["In", "4b", 0, 0.25, 0.625], ["I", "16f", 0.147, 0.4936, 0.7104]]}}, "notes_on_the_results": {"notes": ["The strongest bonds, judged by their lengths, form separate NH₄ and InI₄ groups, and the shortest contact between those is H–I at 2.75 Å. Between atoms other than H it is N–I at 3.59 Å.", "The formation energy is relative to N₂ molecules, H₂ molecules, fcc In and solid I₂.", "No moments survive from a start with parallel spins.", "The band gap is direct, at Γ."]}, "run_times": {"relaxation_and_ground_state": ["r²SCAN+rVV10 single point, 2 runs (20 atoms, 16 k-points): 5 s and 11 s (spin-polarised) on 4 vCPUs (AMD EPYC).", "r²SCAN+rVV10 relaxation, 2 runs (20 atoms): 8 s (16 k-points, 8 steps) and 29 s (75 k-points, 2 steps) on 16 vCPUs.", "r²SCAN+rVV10 single point with band energies (20 atoms, 16 k-points, bands at 24 k-points): 26 s on 16 vCPUs (Intel Xeon).", "r²SCAN+rVV10 single point with band energies (20 atoms, 16 k-points, bands at 3 k-points): 7 s on 4 vCPUs (AMD EPYC).", "r²SCAN+rVV10+SOC single point with band energies, 2 runs (20 atoms, 16 k-points): 10 s (with a search for the band edges over many further k-points) and 22 s (bands at 8 k-points) on 16 vCPUs.", "Together these used 27 vCPU-minutes."]}}